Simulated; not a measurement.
{"formula": "Cs3ZnF5", "space_group": "I4/mcm", "property": "effective masses", "method": {"name": "r²SCAN without spin–orbit coupling or phonons, as the bare bands' conductivity masses, averaged over each edge's carriers at 300 K", "program": "The DFT code and BoltzTraP2 26.3.1", "known_error": "We have no test on bands as narrow as its holes', whose masses depend strongly on the functional, and whose real carriers often hop as small polarons, while in our tests the electrons' masses of 12 semiconductors were 8% off HSE06's."}, "notes": ["A carrier's mass is the harmonic mean over directions.", "The distance to the next band is the least at one k-point, among the states within 0.1 eV of the edge.", "Values are capped at 50 mₑ. A heavier mass is only rough, and the interpolation's noise can make it far too light.", "The remaining notes are on the crystal's structure and ground state.", "The gap of a halide in r²SCAN is typically 25 to 35% too narrow, by our tests."], "values": {"electron_mass_mₑ": 0.53, "electron_masses_by_direction_mₑ": {"in the ab plane": 0.56, "along c": 0.49}, "electron_density_of_states_mass_mₑ": 0.53, "effective_density_of_conduction_states_at_300_K_per_cm3": 9.6e+18, "conduction_bottom_at": "Γ", "distance_to_the_next_conduction_band_eV": 1.02, "hole_mass_mₑ": 3.0, "hole_masses_by_direction_mₑ": {"in the ab plane": 2.0, "along c": "over 50"}, "hole_density_of_states_mass_mₑ": 17, "effective_density_of_valence_states_at_300_K_per_cm3": 1.7e+21, "valence_top_at": "Γ", "distance_to_the_next_valence_band_eV": 0.0}, "structure": {"cell": {"a": 7.97, "c": 12.597}, "sites": [["Cs", "4a", 0, 0, 0.25], ["Cs", "8h", 0.1761, 0.6761, 0], ["Zn", "4b", 0, 0.5, 0.25], ["F", "4c", 0, 0, 0], ["F", "16l", 0.1344, 0.6344, 0.3404]], "relaxed_in": "r²SCAN", "starting_structure": "a calculated one from the Alexandria database"}, "ground_state": {"method": "r²SCAN", "program": "dft", "energy_above_hull_meV_per_atom": 16, "magnetic_order": "none"}, "notes_on_the_results": {"notes": ["Holes, whose edge lies at Γ: 2.03 mₑ in the ab plane and over 120 along c, with a harmonic mean of 3.03. Their density-of-states mass, with all bands and valleys, is 16.6 mₑ. Two bands meet at the edge, to within 5 meV."]}, "run_times": {"this_property": ["r²SCAN single point with band energies (18 atoms, 3×3×3 k-mesh, bands at 21 k-points): 22 s on 4 vCPUs (Intel Xeon).", "r²SCAN single point with band energies, 5 runs (18 atoms, 3×3×3 k-mesh): from 12 s (bands at 208 k-points) to 39 s (bands at 320 k-points) on 16 vCPUs (Intel Xeon), summing to 2.0 min.", "BoltzTraP2, band interpolation and Boltzmann transport (18 atoms, 7 bands, 566 irreducible k-points): 14 s on 4 vCPUs (AMD EPYC).", "Together these used 35 vCPU-minutes."]}}